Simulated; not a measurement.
{"formula": "Y3MgC3", "space_group": "Pmma", "property": "electric field gradients and quadrupole couplings", "method": {"name": "r²SCAN+rVV10", "program": "dft", "known_error": "In our tests on 74 crystals, 83 quadrupole couplings of various elements lay typically 10% from the measured ones, and within 25% four times in five, though small ones can be far off."}, "notes": ["The gradients are for atoms at rest. Vzz is the tensor's principal value of largest size. A coupling is the size of eQVzz/h, for the isotope's tabulated quadrupole moment Q (Stone, IAEA, INDC(NDS)-0833, 2021). A site's number counts its element's sites in the structure's order."], "caution": "Some of these results are doubtful; see the notes after them.", "values": {"sites": {"Y1": {"Vzz_1e21_V_per_m2": 0.26, "asymmetry": 0.28}, "Y2": {"Vzz_1e21_V_per_m2": 3.8, "asymmetry": 0.78}, "Mg": {"Vzz_1e21_V_per_m2": -2.7, "asymmetry": 0.06, "Vzz_axis": "along c (towards a neighbouring C)", "isotope": "25Mg", "quadrupole_coupling_size_MHz": 13.0, "highest_NQR_line_MHz": 3.9}, "C1": {"Vzz_1e21_V_per_m2": 1.39, "asymmetry": 0.22}, "C2": {"Vzz_1e21_V_per_m2": -4.84, "asymmetry": 0.02}}}, "structure": {"cell": {"a": 7.051, "b": 3.556, "c": 10.636}, "sites": [["Y", "2e", 0.25, 0, 0.0376], ["Y", "4j", 0.0129, 0.5, 0.2809], ["Mg", "2e", 0.25, 0, 0.4894], ["C", "2e", 0.25, 0, 0.2786], ["C", "4j", 0.0079, 0.5, 0.9383]], "relaxed_in": "r²SCAN+rVV10", "starting_structure": "a guess, made by putting other elements into another crystal's structure, and relaxing or resizing it with learned potentials"}, "ground_state": {"method": "r²SCAN+rVV10", "program": "dft", "energy_above_hull_meV_per_atom": 0, "magnetic_order": "none"}, "notes_on_the_results": {"notes": ["At Y1, Y2, C1 and C2, a coarser mesh of k-points may change the gradient by up to a quarter, or by 0.04 × 10²¹ V/m² where it is small."]}, "run_times": {"this_property": ["r²SCAN+rVV10 single point with electric field gradients, 2 runs (14 atoms): 8 s (336 k-points) and 16 s (720 k-points) on 16 vCPUs (AMD EPYC)."]}}